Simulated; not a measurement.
{"formula": "GdPdSb", "space_group": "P6_3mc", "property": "Mössbauer parameters", "of": {"nucleus": "121Sb"}, "method": {"name": "r²SCAN", "program": "dft", "known_error": "In our tests its isomer shifts missed 16 measured ones by 0.5 mm/s on average, and its quadrupole couplings missed 83 measured ones of various elements, three of them Sb's, by 10% in the median."}, "notes": ["The parameters are for atoms at rest. Velocities are for the γ ray of 37.13 keV. The coupling is eQVzz, for the ground level's tabulated quadrupole moment Q of −543 mb (Stone, IAEA, INDC(NDS)-0833, 2021).", "The hyperfine field rests on the calculated magnetic order, leaves out its orbital and dipolar parts, and isn't given as a value. At Sb in Pd₂MnSb it was 15% too large (Phys. Rev. C 13, OSTI 7362589).", "The isomer shift is against InSb, from the density at the nucleus by a straight line that is fitted to the measured shifts of 16 sites. In our tests that line put InSb itself at +0.47 mm/s, and not at zero. How well it ranks similar crystals hasn't been tested.", "Spin–orbit coupling is left out, which can move the gradients at and beside Gd and Sb. In our tests it moved some heavy elements' by next to nothing, and Bi's in Bi₂Se₃ by over half.", "The gradients are those of the magnetic state, whose order, uneven filling of the orbitals or slight distortion can give a site a gradient or an asymmetry that the structure's symmetry forbids.", "The remaining notes are on the crystal's structure and ground state.", "A real form can lie above another if it is made at high pressure or temperature. DFT can also misrank two forms, as r²SCAN puts rutile above anatase, and hcp Co above bcc.", "r²SCAN can choose the wrong magnetic order in a metal."], "caution": "The crystal's structure or ground state is in some doubt; see the notes after the results.", "structure": {"cell": {"a": 4.595, "c": 7.511}, "sites": [["Gd", "2a", 0, 0, 0], ["Pd", "2b", "1/3", "2/3", 0.1719], ["Sb", "2b", "1/3", "2/3", 0.7732]], "relaxed_in": "r²SCAN", "starting_structure": "a calculated one from the Materials Project"}, "values": {"sites": {"Sb": {"isomer_shift_mm_per_s": 1.84, "quadrupole_coupling_mm_per_s": -2.67, "Vzz_1e21_V_per_m2": 6.09, "asymmetry": 0.02, "Vzz_axis": "along c (towards a neighbouring Pd)", "contact_hyperfine_field_T": null}}}, "ground_state": {"method": "r²SCAN", "program": "dft", "energy_above_hull_meV_per_atom": 43, "magnetic_order": "antiferromagnetic", "kind_of_order_is_decided_in_this_method": false}, "notes_on_the_results": {"notes": ["At Sb the calculation gives a contact hyperfine field of size 3.4 T.", "By Löwdin's projections, Sb's valence shell holds 1.49 s and 3.78 p electrons, of which the p orbital along the axis of Vzz holds 1.23 electrons, and the two across it 1.28 each on average. These counts move charge from anions to cations, so they compare only between sites with like neighbours, and to about 0.03 electron. In our tests an imbalance of under 0.2 electron followed the gradient poorly. In a few test crystals an s electron was worth about −19 mm/s of shift, and a p electron +1.", "The remaining notes are on the crystal's structure and ground state.", "The crystal lies 43 meV per atom above another structure of this formula, one built by analogy with a form of YPdSb, in space group F-43m.", "The magnetic order is undecided, since the lowest states are too close to rank with confidence."]}, "run_times": {"this_property": ["r²SCAN single point with electric field gradients, 2 runs (12 atoms, spin-polarised): 72 s (320 k-points) and 1.9 min (672 k-points) on 16 vCPUs (AMD EPYC).", "r²SCAN single point (12 atoms, 504 k-points, spin-polarised): 1.8 min on 16 vCPUs (AMD EPYC).", "Together these used 79 vCPU-minutes."]}}